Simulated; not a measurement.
{"formula": "BaCaNiF6", "space_group": "P-31c", "property": "dielectric response", "method": {"name": "r²SCAN+U (U = 2.4 eV on Ni) finite displacements for the vibrations and the Born charges, by forces and Berry phases, and HSE06 perturbation theory for the electronic permittivity, at 0 K, in its magnetic order", "program": "dft", "known_error": "In our tests of this method on magnetic insulators in which HSE06 gave a value, most of them with a U, the electronic permittivity was typically 5% from the measured one (12 crystals, whose mean errors reached 10%), and the static one typically 7% (15, many measured at room temperature, whose mean errors reached 21%)."}, "notes": ["Perturbation theory here doesn't take r²SCAN with spin, so the electronic permittivity is HSE06's, on the same structure.", "The indices and the reflectance, at normal incidence, hold well below the gap and above the vibrations, and the polarisability is by Clausius and Mossotti's relation. A single permittivity is a mean over directions, and the single index and the reflectance follow from the mean electronic permittivity. The principal indices are listed lowest first, and the birefringence is their spread.", "Tensors have x along a and y in the plane of a and b, and a Born tensor is that of the atom at its site's listed position, with a row for each direction of the field.", "The listed frequencies are harmonic, at Γ and transverse, with each degenerate set given once. Stability away from Γ wasn't calculated.", "The remaining notes are on the crystal's structure and ground state.", "In our tests on five chlorides and bromides, the gap in r²SCAN with a U was up to 1.5 eV too narrow. We have tested no fluoride, whose gap may be several eV too narrow.", "r²SCAN+U can choose the wrong magnetic order, or give one to a crystal that really has none."], "caution": "The crystal's structure or ground state is in some doubt; see the notes after the results.", "structure": {"cell": {"a": 5.627, "c": 11.03}, "sites": [["Ba", "2b", 0, 0, 0], ["Ca", "2c", "1/3", "2/3", 0.25], ["Ni", "2d", "2/3", "1/3", 0.25], ["F", "12i", 0.03, 0.3807, 0.6457]], "relaxed_in": "r²SCAN+U (U = 2.4 eV on Ni)", "starting_structure": "a calculated one from the Alexandria database"}, "values": {"static_permittivity": 9.79, "electronic_permittivity": 2.08, "ionic_permittivity": 7.72, "refractive_index": 1.44, "principal_refractive_indices": [1.433, 1.445, 1.445], "birefringence": 0.012, "reflectance_below_the_gap": 0.033, "electronic_polarisability_Å3_per_formula_unit": 9.53, "static_permittivity_tensor": [[6.56, 0, 0], [0, 6.56, 0], [0, 0, 16.3]], "electronic_permittivity_tensor": [[2.09, 0, 0], [0, 2.09, 0], [0, 0, 2.05]], "born_charges_e": [{"site": "Ba", "mean": 2.61, "tensor": [[2.5, -0.02, 0], [0.02, 2.5, 0], [0, 0, 2.84]]}, {"site": "Ca", "mean": 2.29, "tensor": [[2.46, 0, 0], [0, 2.46, 0], [0, 0, 1.95]]}, {"site": "Ni", "mean": 2.01, "tensor": [[2.08, 0, 0], [0, 2.08, 0], [0, 0, 1.88]]}, {"site": "F", "mean": -1.15, "tensor": [[-1.14, -0.08, 0.12], [-0.07, -1.2, -0.41], [0.13, -0.4, -1.11]]}], "infrared_active_frequencies_cm-1": [41, 81, 91, 113, 158, 180, 202, 247, 283, 300, 340, 343, 362, 376], "permittivity_that_each_adds": [4.15, 0.01, 0.75, 0.86, 0.03, 0.16, 0.1, 0.02, 0.02, 0.11, 0.03, 1.06, 0.42, 0.0], "other_optical_frequencies_cm-1": [76, 81, 114, 124, 138, 170, 190, 192, 204, 249, 286, 308, 341, 347, 367, 372, 384, 433, 435, 468], "highest_polar_longitudinal_frequency_cm-1": 475}, "ground_state": {"method": "r²SCAN+U", "program": "dft", "energy_above_hull_meV_per_atom": 75, "magnetic_order": "ferromagnetic", "kind_of_order_is_decided_in_this_method": false}, "notes_on_the_results": {"notes": ["Of the 7.72 that the ions add to the mean permittivity, 4.15 comes from the vibration at 41 cm⁻¹ (kinetic energy 65% F and 25% Ba), 1.06 from that at 343 cm⁻¹ (59% F, 21% Ca and 20% Ni) and 0.86 from that at 113 cm⁻¹ (46% Ba and 41% F). The polar vibrations' mean frequency, weighted by what each adds and taken over inverse squares, is 54 cm⁻¹.", "The lowest optical vibration's kinetic energy is 65% F and 25% Ba, and the highest one's 63% F, 20% Ni and 17% Ca.", "The structure's symmetry forbids piezoelectricity.", "For comparison, the crystal was relaxed again and calculated wholly in PBEsol, with a U of 6.2 eV on Ni. Its volume there is 1.3% smaller. Its gap on the k-mesh is then 5.53 eV. That gives a mean electronic permittivity of 2.25 and a static one of 8.66, with the lowest vibration at 53 cm⁻¹. That relaxation, and any run in PBEsol with phonons or Berry phases, count in this record's times, but not in its values.", "The remaining notes are on the crystal's structure and ground state.", "The magnetic order is undecided, since the lowest states are too close to rank with confidence."]}, "run_times": {"this_property": ["r²SCAN+U finite-difference Γ-point phonons with their ground state (18 atoms, 32 k-points, spin-polarised): 2.1 min on 16 vCPUs (Intel Xeon).", "r²SCAN+U single point with Berry-phase polarisation (18 atoms, 32 k-points, spin-polarised): 23 s on 4 vCPUs (Intel Xeon).", "r²SCAN+U single point with Berry-phase polarisation, 9 runs (18 atoms, 32 k-points, spin-polarised): 13 to 28 s each on 16 vCPUs (Intel Xeon), summing to 2.6 min.", "HSE06 single point (18 atoms, 12 k-points, spin-polarised): 20 s on 16 vCPUs (Intel Xeon).", "HSE06 DFPT permittivity and Born charges with their ground state (18 atoms, 12 k-points, further k-points of its own for the field's response, spin-polarised): 3.0 min on 32 vCPUs (Intel Xeon).", "PBEsol+U single point, 2 runs (18 atoms, spin-polarised): 11 s (32 k-points) and 24 s (196 k-points) on 4 vCPUs (AMD EPYC).", "PBEsol+U relaxation (18 atoms, 32 k-points, spin-polarised, 5 steps): 17 s on 4 vCPUs (Intel Xeon).", "PBEsol+U single point with band energies, 2 runs (18 atoms, 196 k-points, spin-polarised): 19 s (bands at 37 k-points) and 19 s (bands at 27 k-points) on 16 vCPUs (AMD EPYC).", "PBEsol+U DFPT Γ-point phonons, permittivity and Born charges with their ground state (18 atoms, 48 k-points, further k-points of its own for the field's response, spin-polarised): 1.8 min on 16 vCPUs (Intel Xeon).", "Together these used 3.7 vCPU-hours."]}}